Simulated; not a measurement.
{"formula": "Y4NiIr2", "space_group": "R-3m", "property": "optical response and colour of a metal", "method": {"name": "r²SCAN", "program": "dft", "known_error": "In our tests on 21 metals, its reflectance near 633 nm missed the measured one by 4 percentage points in the median, but by 19 to 28 in copper, TiN and AuAl₂, and in an earlier test by 38 in VN."}, "notes": ["The spectrum is that of independent particles, without local fields or spin–orbit coupling. The free electrons' damping isn't calculated, but taken as 0.1 eV. The transitions between bands are smeared by 0.1 eV, and their lifetimes, which would smooth peaks and dips, are left out.", "A reflectance is a flat surface's at normal incidence, and the colour is that of its mirror reflection in daylight. They and ε are means over polarisations. The film is free-standing and has that mean ε, and the sunlight is AM1.5G. The sphere is far smaller than the wavelength, and a value for a range is a mean over photon energy.", "The lowest plasmon is taken as the first energy at which ε₁ rises through zero with an ε₂ under 2, or under 5 if that zero is sharp. The strongest peak of energy loss can lie far higher. Over 8 eV ε₁ often grazes zero, so the plasmon can be many eV wide, and another zero could have counted. Its energy hasn't been tested against measurement."], "values": {"unscreened_plasma_energy_of_free_electrons_eV": 4.14, "least_unscreened_plasma_energy_over_polarisations_eV": 3.95, "polarisation_of_plasmon_and_onset": "none, as they are those of the mean ε", "lowest_plasmon_eV": 10.81, "interband_onset_eV": null, "reflectance_percent": {"450 nm": 39, "550 nm": 48, "633 nm": 53, "650 nm": 54}, "permittivity_at_633_nm": {"ε1": -2.7, "ε2": 15}, "interband_ε2": {"0.5 eV": 33, "0.75 eV": 27, "1 eV": 24, "1.25 eV": 23, "1.5 eV": 23, "2 eV": 15, "3 eV": 9.1, "5 eV": 9.0}, "plasmonic_quality_−ε1/ε2_at_633_nm": 0.18, "colour_CIELAB": {"L*": 75, "a*": 1, "b*": 10, "C*": 11}, "sunlight_absorbed_by_an_opaque_piece_percent": 46, "daylight_through_a_10_nm_film_percent": 35, "width_of_hyperbolic_range_eV": 0.0, "absorption_of_a_small_sphere_in_water_um2_per_um3": {"400 to 700 nm": 21, "700 to 1350 nm": 6.4}, "mean_interband_ε2_from_800_to_2500_nm": 25}, "structure": {"cell": {"a": 4.789, "c": 23.509}, "sites": [["Y", "6c", 0, 0, 0.1255], ["Y", "6c", 0, 0, 0.3761], ["Ni", "3a", 0, 0, 0], ["Ir", "6c", 0, 0, 0.2511]], "relaxed_in": "r²SCAN", "starting_structure": "a calculated one from the Alexandria database"}, "ground_state": {"method": "r²SCAN", "program": "dft", "energy_above_hull_meV_per_atom": 12, "magnetic_order": "none"}, "notes_on_the_results": {"notes": ["The free electrons' plasma energy is 4.14 eV (4.2 across c and 3.9 along c). The mean ε₁ first rises through zero at 1.21 eV, but with an ε₂ of 24 that is too damped to count as a plasmon. The lowest zero that is sharp, or has little loss, is the plasmon at 10.81 eV.", "The mean ε₂ of the transitions between bands is already over 1 at 0.3 eV, the lowest energy that is looked at, so no onset is given. A clear window, in which it stays under 1 just above the plasmon, is looked for only where the plasmon lies under 5 eV.", "The absorption of a small sphere of it in water has no strong, clear peak between 0.5 and 5 eV, but rises to 44 μm² per μm³ by 5 eV. The sphere's plasmon needs ε₁ near −3.5 and a small ε₂.", "From 1.16 eV to 1.47 eV, ε₁ is negative for one polarisation and positive for another, and that is the widest of several such stretches. But to count as hyperbolic it has to be larger in size than ε₂ in both, and no such range is 0.05 eV wide. Within that stretch it comes nearest at 1.32 eV, where ε is 3.8 + 23i across c and −5.9 + 25i along c."]}, "run_times": {"this_property": ["r²SCAN single point with independent-particle optics (7 atoms, 500 k-points, 129 bands, k·p interpolation between the k-points): 79 s on 4 vCPUs (AMD EPYC)."]}}